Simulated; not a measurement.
{"material": "amorphous Zn₅₀Ge₃₀W₂₀ oxide", "nominal_atomic_percent": {"Ge": 11.11, "O": 62.96, "W": 7.41, "Zn": 18.52}, "how_its_cells_were_made": "The learned potential PET-MAD-S 1.6 cooled 6 melts of about 99 atoms (starting temperature 3000 to 3500 K) at 67 to 76 K/ps, with its pressure corrected to DFT's, to 45% of their starting temperature, and then to 300 K in a few ps. VASP, in r²SCAN+rVV10 without spin, then relaxed each glass's atoms and volume at 0 K. Springs kept the hot anions from pairing. So fast a quench leaves more disorder than a real glass has, and the composition may really crystallise or unmix.", "cell": "Number 4 of 6. One cell's values scatter about the glass's.", "atoms_in_the_cell": {"Ge": 11, "O": 61, "W": 7, "Zn": 18}, "structure": {"method": "A learned potential's quench, last relaxed in r²SCAN+rVV10 by our DFT code.", "cubic_cell_side_angstrom": 10.881, "positions_angstrom": {"Ge": [[3.29, 6.63, 6.4], [7.53, 2.0, 6.31], [9.17, 5.94, 5.09], [0.44, 0.38, 2.58], [6.47, 3.68, 3.64], [7.86, 10.07, 6.23], [2.85, 9.78, 7.01], [0.79, 8.28, 9.76], [6.9, 0.37, 0.17], [6.81, 3.4, 0.61], [9.92, 8.03, 7.38]], "O": [[4.15, 5.24, 7.11], [10.3, 9.33, 10.08], [10.04, 7.34, 5.79], [5.68, 5.0, 4.43], [6.52, 9.15, 6.89], [4.79, 7.14, 5.31], [3.55, 1.37, 5.2], [0.28, 8.07, 3.43], [5.46, 2.37, 3.1], [6.04, 2.85, 6.55], [1.1, 5.63, 2.01], [9.44, 4.94, 8.49], [8.74, 8.59, 1.84], [1.8, 5.78, 7.18], [2.22, 9.19, 10.09], [10.0, 10.41, 3.38], [3.83, 2.97, 8.3], [0.69, 6.72, 10.53], [3.32, 8.09, 7.43], [2.53, 5.1, 9.69], [3.52, 7.87, 2.86], [9.05, 2.71, 6.71], [10.56, 4.1, 0.09], [7.5, 0.59, 5.13], [8.73, 7.49, 8.55], [7.82, 2.94, 4.43], [1.71, 0.55, 3.76], [0.24, 1.89, 5.24], [7.74, 10.1, 10.02], [2.13, 3.34, 3.48], [9.41, 9.73, 7.11], [2.95, 9.44, 5.25], [4.32, 10.74, 7.38], [7.99, 6.71, 0.03], [7.9, 5.41, 6.03], [5.11, 3.22, 0.46], [6.58, 5.74, 8.32], [8.2, 9.05, 4.73], [10.65, 1.81, 1.97], [2.32, 3.44, 6.18], [8.77, 6.69, 3.51], [4.35, 9.47, 0.65], [5.61, 0.72, 9.93], [2.61, 6.31, 4.71], [0.64, 8.03, 8.01], [6.72, 10.6, 1.75], [10.45, 4.81, 4.67], [1.3, 10.16, 1.45], [1.11, 3.19, 8.39], [1.51, 10.76, 7.43], [5.28, 10.02, 3.87], [5.99, 7.17, 2.55], [3.99, 5.11, 2.51], [7.18, 4.35, 2.08], [3.45, 0.83, 1.77], [7.59, 0.61, 7.56], [10.23, 1.47, 9.39], [7.64, 4.22, 10.23], [2.28, 3.57, 0.75], [7.8, 1.9, 0.54], [2.73, 0.93, 10.1]], "W": [[1.95, 2.26, 4.89], [9.46, 8.62, 3.45], [4.52, 6.49, 3.46], [1.21, 4.96, 0.39], [2.89, 10.5, 0.5], [8.07, 5.78, 9.22], [2.52, 4.33, 8.06]], "Zn": [[9.98, 2.2, 0.28], [5.17, 9.04, 5.52], [1.25, 1.17, 8.78], [6.05, 4.96, 6.5], [6.0, 10.43, 8.38], [2.02, 8.22, 4.1], [10.02, 3.12, 8.27], [3.74, 3.04, 2.02], [4.46, 1.77, 6.87], [7.69, 6.33, 1.91], [3.57, 10.84, 3.77], [9.7, 3.07, 4.87], [5.51, 9.08, 2.16], [9.28, 10.76, 8.89], [1.28, 5.16, 3.86], [8.7, 8.52, 10.74], [4.27, 2.18, 9.98], [6.45, 0.68, 3.45]]}}, "density": {"method": "The volume that VASP's r²SCAN+rVV10 gave after the learned potential's quench.", "known_error": "It was 4% from the measured density (root mean square) in 45 oxide glasses and dense films.", "g_per_cm3": 5.46}, "thermal_conductivity": {"method": "Calculated by the harmonic theory of Allen and Feldman, in r²SCAN+rVV10 without spin, by our plane-wave PAW DFT code. That relaxed the cell's atoms again at its volume, to 0.003 eV/Å, and found its force constants by perturbation theory, at 500 eV and Γ. They were interpolated to 4×4×4 wavevectors, with the long-ranged forces of the Born charges. A mode's diffusivity sums its couplings to the others by the heat flux, and we gave that sum's delta function a Gaussian's standard deviation of 1 meV, which is four spacings of the lower half of the modes. The modes have Bose–Einstein statistics, and the structure is frozen at every temperature. Anharmonicity, the long free paths of sound waves, any electrons' heat and a film's interfaces are left out.", "known_error": "It usually reads low, and it failed its check on films. For about 55 bulk oxide glasses at room temperature, it gave a median 0.8 of the measured value, and 0.65 to 1.1 for eight in ten. About a quarter of those were measured as diffusivities, which we multiplied by our own heat capacities. For 19 oxide and nitride films the median was 0.8 too, but that range was 0.5 to 1.6, and it predicted the changes between one laboratory's films no better than assuming none. In–Zn and In–Ga–Zn oxides read 0.45 to 0.75, and no oxide of Hf or Zr could be checked. Other temperatures are nearly unchecked, and the cold values can be much lower still, as Si₃N₄'s was at 100 K.", "at_300_k_w_per_m_k": 0.64, "along_x_y_and_z_at_300_k_w_per_m_k": [0.579, 0.692, 0.649], "by_temperature_w_per_m_k": {"100 K": 0.387, "150 K": 0.492, "200 K": 0.559, "250 K": 0.606, "300 K": 0.64, "400 K": 0.684, "500 K": 0.71, "600 K": 0.725}}, "dielectric_response": {"method": "Perturbation theory in r²SCAN+rVV10 by our DFT code, on a shifted 2×2×2 mesh, with the ions' part from the harmonic modes at Γ. One soft mode can dominate that part in a cell.", "known_error": "These weren't themselves checked against measurements. In 356 oxide cells both constants were a median 2% above those of a method in VASP, whose static constant erred by about 25% against measured oxides. That one was 1.6 to 1.8 times too high for five of nine films with much La or Zr, and only 0.4 to 0.6 of the four highest measured constants, those of Nb₂O₅, SrTa₂O₆, LaLuO₃ and a bismuth borate.", "electronic_dielectric_constant": 3.62, "static_dielectric_constant": 11.7, "mean_born_charges_e": {"Ge": 3.51, "O": -1.95, "W": 5.55, "Zn": 2.29}}, "run_times": ["r²SCAN+rVV10 relaxation, perturbation theory with a field and Allen–Feldman sums in our DFT code (97 atoms): 514 s on 16 vCPUs (AMD EPYC)."]}